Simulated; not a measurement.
{"formula": "Li4Y3PuTe8", "space_group": "R-3m", "property": "effective masses", "method": {"name": "r²SCAN+rVV10 without spin–orbit coupling or phonons, as the bare bands' conductivity masses, averaged over each edge's carriers at 300 K", "program": "The DFT code and BoltzTraP2 26.3.1", "known_error": "We have no test on magnets or on bands as narrow as its electrons', whose masses depend strongly on the functional, and whose real carriers often hop as small polarons."}, "notes": ["A carrier's mass is the harmonic mean over directions.", "The distance to the next band is the least at one k-point, among the states within 0.1 eV of the edge.", "The masses are averaged over magnetic domains.", "A density-of-states mass is that of one band with both spins which would hold as many carriers.", "The moments are held in their order, which a real crystal may have lost at 300 K. Another order, even of nearly the same energy, can halve or double a heavy mass.", "The calculated cell is nearly 4 copies of a smaller one. That folds the bands, so the next band can be the same one, brought from another wavevector.", "In reality an actinide's 5f bands are much changed by spin–orbit coupling and by correlation, which are left out, so the figures for any edge that is made of them are only a rough guide.", "The remaining notes are on the crystal's structure and ground state.", "A partly filled 5f shell has several states in r²SCAN, and a calculation can end in one that is up to 0.1 eV per atom above the lowest, with another gap and another ranking of the magnetic orders.", "With moments on an open 5f shell, the gap in r²SCAN+rVV10 was typically one to two thirds of HSE06's in our tests, both without spin–orbit coupling, which may narrow them.", "r²SCAN+rVV10 can choose the wrong magnetic order, or give one to a crystal that really has none."], "caution": "Some of these results are doubtful; see the notes after them.", "values": {"electron_mass_mₑ": 6.1, "electron_masses_by_direction_mₑ": {"in the ab plane": 4.8, "along c": 13}, "electron_density_of_states_mass_mₑ": 6.0, "effective_density_of_conduction_states_at_300_K_per_cm3": 3.7e+20, "distance_to_the_next_conduction_band_of_its_spin_eV": 0.0, "distance_to_the_conduction_bottom_of_the_other_spin_eV": 0.46, "hole_mass_mₑ": 0.5, "hole_masses_by_direction_mₑ": {"in the ab plane": 0.37, "along c": 1.5}, "hole_density_of_states_mass_mₑ": 0.35, "effective_density_of_valence_states_at_300_K_per_cm3": 5.1e+18, "distance_to_the_next_valence_band_of_its_spin_eV": 0.19, "distance_to_the_valence_top_of_the_other_spin_eV": 0.37}, "structure": {"cell": {"a": 8.702, "c": 21.033}, "sites": [["Li", "3a", 0, 0, 0], ["Li", "9e", 0.5, 0, 0], ["Y", "9d", 0.5, 0, 0.5], ["Pu", "3b", 0, 0, 0.5], ["Te", "6c", 0, 0, 0.2516], ["Te", "18h", 0.1643, 0.8357, 0.0811]], "relaxed_in": "r²SCAN+rVV10", "starting_structure": "a calculated one from the Alexandria database"}, "ground_state": {"method": "r²SCAN+rVV10", "program": "dft", "energy_above_hull_meV_per_atom": 2, "magnetic_order": "ferromagnetic", "kind_of_order_is_decided_in_this_method": false}, "notes_on_the_results": {"notes": ["The gap of these bands, 0.60 eV, is well under HSE06's, 1.35, so their edges may be other states than the real ones, or have other shapes.", "The remaining notes are on the crystal's structure and ground state.", "The ground state's moments on plutonium are the spins alone, without the orbital moments that spin–orbit coupling brings. The real moments on plutonium, and their order, may be quite different, or they may vanish.", "The magnetic order is undecided, since the lowest states are too close to rank with confidence."]}, "run_times": {"this_property": ["r²SCAN+rVV10 single point with band energies, 6 runs (16 atoms, 96 k-points, spin-polarised): from 3.7 min (bands at 39 k-points) to 5.8 min (bands at 263 k-points) on 16 vCPUs (Intel Xeon), summing to 29 min.", "BoltzTraP2, band interpolation and Boltzmann transport (16 atoms, 15 bands, 755 irreducible k-points): 22 s on 4 vCPUs (Intel Xeon).", "Together these used 7.7 vCPU-hours."]}}